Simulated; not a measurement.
{"material": "amorphous Fe₇₄B₁₈Co₅Nb₂Cu₁", "nominal_atomic_percent": {"B": 18.0, "Co": 5.0, "Cu": 1.0, "Fe": 74.0, "Nb": 2.0}, "how_its_cells_were_made": "The learned potential PET-OMat-S 1.0 cooled 4 melts of about 100 atoms (starting temperature 2300 to 2500 K) at 63 to 68 K/ps, with its pressure corrected to DFT's, to 45% of their starting temperature, and then to 300 K in a few ps. VASP, in r²SCAN at one k-point, with collinear spin from a ferromagnetic start, then relaxed each glass's atoms and volume at 0 K. So fast a quench leaves more disorder than a real glass has, and the composition may really crystallise or unmix.", "cell": "Number 2 of 4. One cell's values scatter about the glass's.", "atoms_in_the_cell": {"B": 18, "Co": 5, "Cu": 1, "Fe": 74, "Nb": 2}, "structure": {"method": "A learned potential's quench, relaxed in r²SCAN by VASP.", "cubic_cell_side_angstrom": 10.249, "positions_angstrom": {"B": [[7.25, 8.07, 6.68], [3.62, 2.04, 10.02], [2.97, 1.13, 2.86], [2.16, 6.48, 8.07], [9.51, 5.54, 6.88], [6.04, 1.53, 7.34], [3.03, 7.3, 3.56], [2.4, 10.04, 6.82], [8.3, 9.32, 1.53], [3.89, 2.29, 3.89], [6.46, 3.95, 5.33], [8.88, 6.66, 3.31], [9.08, 10.23, 8.78], [5.35, 8.75, 4.41], [0.55, 0.89, 5.31], [5.92, 6.11, 2.68], [6.41, 5.33, 8.77], [8.05, 2.79, 1.36]], "Co": [[9.29, 3.47, 9.86], [6.5, 7.45, 8.7], [2.71, 0.54, 8.97], [5.97, 3.63, 7.66], [2.55, 5.34, 3.79]], "Cu": [[0.76, 0.75, 3.23]], "Fe": [[2.29, 4.26, 1.49], [4.65, 0.33, 3.78], [7.45, 7.42, 1.98], [4.36, 0.29, 6.96], [2.53, 4.52, 7.66], [4.16, 0.08, 1.05], [1.61, 1.66, 7.07], [7.89, 1.88, 8.31], [2.44, 8.84, 0.08], [0.91, 4.98, 5.6], [7.62, 2.4, 6.04], [9.23, 8.88, 3.48], [9.1, 6.78, 5.31], [5.51, 1.31, 9.39], [6.75, 9.77, 2.91], [5.17, 7.99, 6.56], [4.66, 4.93, 6.14], [2.79, 3.42, 5.55], [8.66, 1.0, 2.38], [0.19, 1.5, 9.21], [8.08, 0.88, 0.15], [4.12, 2.68, 1.75], [0.39, 5.29, 8.5], [5.02, 2.32, 5.65], [7.26, 5.39, 3.95], [9.82, 7.34, 1.61], [1.8, 3.19, 9.58], [8.82, 0.8, 4.61], [7.11, 9.77, 8.15], [8.17, 4.44, 8.0], [6.16, 6.05, 0.5], [8.54, 8.49, 9.9], [4.75, 9.18, 8.87], [1.96, 6.97, 1.72], [0.86, 7.26, 4.0], [4.11, 5.68, 1.95], [6.23, 1.54, 1.43], [2.62, 0.98, 5.0], [8.79, 7.28, 7.86], [6.38, 2.06, 3.72], [9.02, 8.97, 6.13], [0.61, 7.4, 9.53], [4.82, 6.64, 4.43], [2.81, 6.62, 5.87], [6.83, 5.94, 6.55], [6.31, 9.18, 0.5], [3.89, 2.54, 7.88], [7.08, 7.71, 4.48], [8.38, 3.17, 3.43], [10.11, 3.27, 7.38], [4.46, 6.2, 8.2], [4.51, 4.14, 9.88], [2.05, 1.39, 1.07], [1.97, 3.01, 3.35], [6.17, 4.01, 1.94], [0.69, 7.18, 6.86], [2.43, 9.24, 2.69], [2.84, 8.34, 7.73], [9.49, 0.92, 6.89], [4.31, 7.47, 0.17], [4.8, 4.17, 3.87], [6.91, 3.56, 9.99], [0.12, 2.79, 4.87], [0.17, 5.02, 3.17], [4.82, 8.11, 2.49], [0.64, 9.41, 8.12], [3.39, 8.84, 5.03], [8.46, 6.0, 9.86], [1.01, 9.2, 5.5], [0.06, 2.76, 1.63], [2.62, 5.76, 9.88], [0.35, 5.22, 0.65], [8.38, 4.93, 1.72], [8.66, 4.37, 5.49]], "Nb": [[6.69, 10.21, 5.62], [0.21, 9.89, 0.72]]}}, "density": {"method": "The volume that VASP's r²SCAN gave after the learned potential's quench.", "known_error": "Against 31 measured amorphous metals it was 3% high on average, and its root-mean-square error in a change was 9%.", "g_per_cm3": 7.51}}